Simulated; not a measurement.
{"formula": "K3Cd2Cl2F5", "space_group": "I4/mmm", "property": "relaxed structure and formation energy", "method": {"name": "r²SCAN", "program": "dft", "known_error": "On oxides and halides in our tests, it missed measured formation enthalpies by 0.07 eV per atom and volumes by 1% on average. Its competing phases and elements may have used any of our builds. Put on one zero, their energies agreed within 0.13 meV per atom in nine of ten, but about one magnetic run in fifty ended in another state."}, "notes": ["A learned potential took the relaxation's first steps, and DFT finished it. No distortion of lower symmetry was looked for, except any that an order of spins or orbitals brings, so the crystal may be unstable against one.", "The hull is built from a list of measured and predicted phases of these elements, in the same method. Most of those were relaxed by a learned potential and then loosely by DFT, which in a few left the potential's cell as it was.", "A label such as K1 counts that element's sites, in the structure's order.", "The formation energy is relative to bcc K, hcp Cd, Cl₂ molecules and F₂ molecules.", "Our list of phases has no other structure of this formula, so none was compared.", "The gap of a halide in r²SCAN is typically 25 to 35% too narrow, by our tests."], "structure": {"cell": {"a": 4.439, "c": 24.033}, "sites": [["K", "2a", 0, 0, 0], ["K", "4e", 0, 0, 0.1694], ["Cd", "4e", 0, 0, 0.409], ["Cl", "4e", 0, 0, 0.3029], ["F", "2b", 0, 0, 0.5], ["F", "8g", 0, 0.5, 0.0869]], "relaxed_in": "r²SCAN", "before_relaxation": {"source": "a calculated one from the Alexandria database", "space_group": "I4/mmm", "cell": {"a": 4.525, "c": 24.495}, "sites": [["K", "2a", 0, 0, 0], ["K", "4e", 0, 0, 0.1708], ["Cd", "4e", 0, 0, 0.4091], ["Cl", "4e", 0, 0, 0.304], ["F", "2b", 0, 0, 0.5], ["F", "8g", 0, 0.5, 0.0874]]}}, "values": {"formation_energy_eV_per_atom": -2.503, "energy_above_hull_meV_per_atom": 8, "cohesive_energy_eV_per_atom": 3.48, "band_gap_eV": 4.25, "gap_is_direct": false, "least_direct_gap_eV": 4.51, "density_g_per_cm3": 3.56, "volume_Å3_per_atom": 19.73, "magnetic_order": "none", "dimensions_of_bonding": 3, "is_polar": false, "nearest_neighbours_Å": {"Cd–F": 2.19, "Cd–Cl": 2.55, "K–F": 2.98}, "neighbours": {"K1": "12 F (8 at 3.05 and 4 at 3.14 Å) [KF₁₂ cuboctahedron]", "K2": "4 F at 2.98 Å and 5 Cl at 3.21 Å", "Cd": "5 F (1 at 2.19 and 4 at 2.22 Å) and 1 Cl at 2.55 Å [CdF₅Cl octahedron]", "Cl": "1 Cd at 2.55 Å and 5 K at 3.21 Å", "F1": "2 Cd at 2.19 Å (180° apart) and 4 K at 3.14 Å", "F2": "2 Cd at 2.22 Å (175° apart) and 4 K (2 at 2.98 and 2 at 3.05 Å)"}, "shortest_distances_of_other_pairs_Å": {"K–Cd": 3.66}, "lowest_mixture_of_other_formulas": [{"formula": "K2CdCl2F2", "space_group": "I4/mmm", "share_of_atoms": 0.583, "formation_energy_eV_per_atom": -2.371, "structure_is_from": "Alexandria"}, {"formula": "KCdF3", "space_group": "Pnma", "share_of_atoms": 0.417, "formation_energy_eV_per_atom": -2.707, "structure_is_from": "the Materials Project"}], "energy_above_that_mixture_meV_per_atom": 8}, "notes_on_the_results": {"notes": ["Through its 1 Cl and 5 F, Cd shares corners with 5 Cd (Cd–F–Cd 175 to 180°). That count leaves out K.", "No moments survive from a start with parallel spins.", "The band gap is indirect, from the zone-boundary point k = (0.5, 0.5, 0) to Γ. The least direct gap lies at Γ. Here k is in the reciprocal axes of the conventional cell."]}, "run_times": {"relaxation_and_ground_state": ["The learned potential PET-MAD, first guess at the structure, which DFT may not use (12 atoms): 19 s on 4 vCPUs (AMD EPYC).", "r²SCAN single point, 2 runs (12 atoms): 7 s (49 k-points, spin-polarised) and 12 s (243 k-points) on 4 vCPUs (Intel Xeon).", "r²SCAN relaxation (12 atoms, 49 k-points, 5 steps): 9 s on 4 vCPUs (Intel Xeon).", "r²SCAN single point with band energies, 2 runs (12 atoms, 49 k-points): 8 s (bands at 26 k-points) and 12 s (bands at 47 k-points) on 4 vCPUs (Intel Xeon).", "Together these used 4.5 vCPU-minutes."]}}